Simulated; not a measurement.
{"formula": "C7H8AgN3O4", "space_group": "P-1", "property": "orbital make-up of the electronic states", "method": {"name": "r²SCAN+rVV10, with Löwdin's projections of the states", "program": "our DFT code", "known_error": "In our tests on 61 crystals, our DFT code and VASP agreed within 0.05 eV on a centre and 1 point on a share nine times in ten, but another choice of orbitals often changes a share by 10 to 60% of itself, and typically moves a centre by 0.1 eV, or by 0.3 for an early metal's d and 0.7 for a metal's p."}, "notes": ["Our DFT code projects the states on free atoms' orbitals, made orthogonal by Löwdin's method, and our own script averages over energy, so counts and shares are approximate.", "A shell's centre is the mean energy of the middle 80% of its filled states, over all its element's atoms, and its marks are the means around their 10% and 90% points. Its count includes its share of the bonds, so a formally empty shell has one too.", "Energies are from the valence-band top, and states are counted down to −12 eV. A shell may have gaps between its marks, so its centre is a mean and needn't be a level. Weight in a distant band can pull a mark far out, and the centre too.", "The shares of the highest filled and the lowest empty state are means over any states that are degenerate with them. Those within 0.3 eV can differ, since a flatter band nearby can outweigh that state.", "The rest of the states lies in shells that aren't named, such as most elements' outer s, or in no orbital, as between the atoms. Most metals' empty p shells aren't projected on, so their neighbours' counts and shares take in part of that weight.", "The remaining notes are on the crystal's structure and ground state.", "r²SCAN+rVV10 puts Cu's and Ag's filled d levels too high, so such a compound's gap is typically 0.6 to 1.1 eV too narrow, and can close."], "caution": "Some of these results are doubtful; see the notes after them.", "structure": {"cell": {"a": 7.086, "b": 7.184, "c": 9.884, "alpha": 86.62, "beta": 79.41, "gamma": 61.25}, "sites": [["Ag", "1a", 0, 0, 0], ["Ag", "1c", 0, 0.5, 0], ["C", "2i", 0.2436, 0.285, 0.4445], ["C", "2i", 0.2732, 0.3683, 0.198], ["C", "2i", 0.3176, 0.2423, 0.5694], ["C", "2i", 0.3645, 0.3167, 0.3277], ["C", "2i", 0.3547, 0.7491, 0.5362], ["C", "2i", 0.4308, 0.695, 0.6635], ["C", "2i", 0.4783, 0.7776, 0.4218], ["O", "2i", 0.0169, 0.213, 0.6738], ["O", "2i", 0.1036, 0.3489, 0.1959], ["O", "2i", 0.2517, 0.1824, 0.7998], ["O", "2i", 0.3619, 0.4287, 0.0961], ["N", "2i", 0.1887, 0.211, 0.6872], ["N", "2i", 0.267, 0.8867, 0.105], ["N", "2i", 0.311, 0.656, 0.7708], ["H", "2i", 0.0885, 0.2953, 0.438], ["H", "2i", 0.17, 0.6584, 0.7611], ["H", "2i", 0.1973, 0.7633, 0.5295], ["H", "2i", 0.2322, 0.8016, 0.1817], ["H", "2i", 0.2689, 1.0121, 0.146], ["H", "2i", 0.3755, 0.605, 0.858], ["H", "2i", 0.4151, 0.7898, 0.047], ["H", "2i", 0.4222, 0.8144, 0.3244]], "relaxed_in": "r²SCAN+rVV10", "starting_structure": "a measured one from the Crystallography Open Database"}, "values": {"filled_shells": {"Ag 4d": {"electrons_per_atom": 9.8, "centre_eV": -2.05, "lower_mark_eV": -3.5, "upper_mark_eV": -0.9}, "C 2p": {"electrons_per_atom": 2.6, "centre_eV": -5.74, "lower_mark_eV": -10.3, "upper_mark_eV": -1.7}, "O 2p": {"electrons_per_atom": 4.6, "centre_eV": -4.0, "lower_mark_eV": -8.6, "upper_mark_eV": -1.5}, "N 2p": {"electrons_per_atom": 3.4, "centre_eV": -6.52, "lower_mark_eV": -9.1, "upper_mark_eV": -2.0}, "H 1s": {"electrons_per_atom": 0.5, "centre_eV": -7.19, "lower_mark_eV": -10.0, "upper_mark_eV": -4.4}}, "shares_within_0.3_eV_of_the_valence_band_top_percent": {"Ag 4d": 35, "N 2p": 24, "C 2p": 17, "O 2p": 12, "the rest": 11}, "shares_within_0.3_eV_of_the_conduction_band_bottom_percent": {"O 2p": 39, "N 2p": 32, "C 2p": 24, "Ag 4d": 1, "the rest": 4}, "shares_of_the_highest_filled_state_percent": {"Ag 4d": 41, "N 2p": 20, "O 2p": 16, "C 2p": 15, "the rest": 9}, "shares_of_the_lowest_empty_state_percent": {"O 2p": 39, "N 2p": 30, "C 2p": 26, "the rest": 5}}, "ground_state": {"method": "r²SCAN+rVV10", "program": "our DFT code", "energy_above_hull_meV_per_atom": 297, "magnetic_order": "none"}, "notes_on_the_results": {"notes": ["What a shell has below the lowest energy that is counted, as in the 2s bands of N, O and F, is left out, so its count can be short. That limit may run through a band here, so the marks and centres of C 2p may depend on it.", "The remaining notes are on the crystal's structure and ground state.", "Its volume ends 5% smaller than in the measured structure from which it began. The calculation leaves out thermal and zero-point expansion."]}, "run_times": {"this_property": ["Our DFT code, r²SCAN+rVV10 single point with density of states (46 atoms, 48 k-points, 486-point k-mesh for the density of states): 1.7 min on 16 vCPUs (Intel Xeon)."]}}